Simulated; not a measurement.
{"formula": "Li2In2GeSe6", "space_group": "Cc", "property": "relaxed structure and ground state", "method": {"name": "r²SCANh", "program": "dft", "in_general": "The crystal is relaxed with density functional theory in a plane-wave PAW code, using r²SCANh, a hybrid of r²SCAN with a tenth of exact exchange, with spin. DFT starts from a learned potential's guess (PET-MAD or PET-OMat) where that lies near the starting structure, and from the starting structure too where the guess goes far. A few collinear magnetic orders are tried wherever a moment survives, and the relaxation keeps the starting symmetry unless such an order lowers it. All this is at 0 K, for perfectly ordered crystals, without zero-point energy, spin–orbit coupling, a Hubbard U or long-range dispersion forces. Here r²SCAN relaxes each crystal first and searches its magnetic orders. r²SCANh then relaxes it again on a coarser k-mesh, and its energy is corrected to the usual mesh by the change that r²SCAN shows between the two. That leaves an error of about 2 meV per atom in an insulator, and up to 20 in a metal. Where both functionals give a crystal no moments and a gap of over 0.15 eV, and r²SCAN shows that the coarser mesh displaces its structure, that is corrected in the same way."}, "structure": {"cell": {"a": 12.84, "b": 7.525, "c": 12.765, "beta": 109.72}, "sites": [["Li", "4a", 0, 0.1018, 0], ["Li", "4a", 0.2067, 0.291, 0.663], ["In", "4a", 0.0186, 0.4098, 0.3101], ["In", "4a", 0.344, 0.0694, 0.0062], ["Ge", "4a", 0.272, 0.2326, 0.2494], ["Se", "4a", 0.0137, 0.2562, 0.491], ["Se", "4a", 0.1973, 0.2579, 0.0568], ["Se", "4a", 0.2018, 0.9788, 0.3048], ["Se", "4a", 0.2226, 0.4852, 0.3285], ["Se", "4a", 0.3947, 0.2249, 0.6207], ["Se", "4a", 0.464, 0.2477, 0.3046]], "relaxed_in": "r²SCANh", "starting_structure": "a measured one from the Crystallography Open Database", "before_relaxation": {"space_group": "Cc", "cell": {"a": 12.723, "b": 7.453, "c": 12.67, "beta": 109.83}, "sites": [["Li", "4a", 0, 0.099, 0], ["Li", "4a", 0.2073, 0.306, 0.6514], ["In", "4a", 0.0189, 0.4084, 0.3067], ["In", "4a", 0.3421, 0.0711, 0.0029], ["Ge", "4a", 0.2721, 0.2323, 0.2472], ["Se", "4a", 0.0131, 0.2558, 0.4877], ["Se", "4a", 0.1963, 0.264, 0.0536], ["Se", "4a", 0.1995, 0.9772, 0.3009], ["Se", "4a", 0.2247, 0.4853, 0.3295], ["Se", "4a", 0.3947, 0.2253, 0.6164], ["Se", "4a", 0.4654, 0.248, 0.299]]}}, "values": {"volume_Å3_per_atom": 26.39, "density_g_per_cm3": 4.52, "formation_energy_eV_per_atom": -0.872, "band_gap_eV": 2.25, "least_direct_gap_eV": 2.25, "magnetic_order": "none"}, "measured": ["Measured at an unlisted temperature: a = 12.723 Å, b = 7.453 Å, c = 12.670 Å and β = 109.83° (Yin et al., Inorganic Chemistry, 2012; COD 4329226). The relaxed volume is 2.7% larger. In the measured cell, the relaxed fractional coordinates put every atom within 0.16 Å of its measured place."], "notes_on_the_results": {"notes": ["Relaxed Li₂In₂GeSe₆: space group Cc, 22 atoms in the primitive cell, 26.39 Å³ per atom, 4.52 g/cm³", "Neighbours: Li1 and Li2 have 4 Se at 2.63 to 2.73 Å [LiSe₄, with angles of 85 to 124°]. In1 and In2 have 4 Se at 2.60 to 2.63 Å [InSe₄, with angles of 90 to 117°]. Ge has 4 Se (1 at 2.32, 2 at 2.33 and 1 at 2.34 Å) [GeSe₄ tetrahedron, angles 104 to 115°]. Se1 and Se5 have 2 In at 2.60 to 2.61 Å and 2 Li at 2.69 to 2.71 Å. Se2, Se3, Se4 and Se6 have 1 Ge at 2.32 to 2.34 Å, 1 In at 2.61 to 2.63 Å and 1 Li at 2.63 to 2.73 Å. The shortest In–Ge distance is 3.73 Å, Li–Ge 3.75 Å and In–In 3.89 Å.", "DFT ends in this structure both from the starting structure and from a learned potential's guess. Those two relaxations were in r²SCAN, from whose result r²SCANh went on.", "Formation energy: −0.872 eV per atom, from bcc Li (space group Im-3m), tetragonal In (space group I4/mmm), Ge (space group Fd-3m) and trigonal Se (space group P3_121).", "Magnetism: no moments.", "r²SCAN had relaxed the crystal to 26.52 Å³ per atom.", "Band gap (r²SCANh): 2.25 eV, direct, at Γ. On this structure r²SCAN's gap is 1.69 eV, and direct."]}, "run_times": {"this_calculation": ["The learned potential PET-MAD, first guess at the structure, which DFT may not use (22 atoms): 12 s on 4 vCPUs (AMD EPYC).", "r²SCAN single point, 3 runs (22 atoms): from 20 s (15 k-points) to 63 s (18 k-points, spin-polarised) on 4 vCPUs, summing to 2.4 min.", "r²SCAN single point, 2 runs (22 atoms, 64 k-points): 12 to 13 s each on 16 vCPUs (AMD EPYC).", "r²SCAN relaxation, 2 runs (22 atoms, 5 steps): 12 s (18 k-points) and 20 s (15 k-points) on 16 vCPUs.", "r²SCANh relaxation (22 atoms, 15 k-points, 6 steps): 78 s on 16 vCPUs (AMD EPYC).", "r²SCAN single point with band energies (22 atoms, 18 k-points, bands at 60 k-points): 42 s on 16 vCPUs (Intel Xeon).", "r²SCAN single point with band energies (22 atoms, 18 k-points, bands at 5 k-points): 28 s on 4 vCPUs (AMD EPYC).", "r²SCANh single point with band energies (22 atoms, 18 k-points, bands at 2 k-points): 60 s on 32 vCPUs (Intel Xeon).", "Together these used 91 vCPU-minutes."]}}